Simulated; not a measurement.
{"formula": "Sn3SbSe2", "space_group": "Pnma", "property": "Mössbauer parameters", "of": {"nucleus": "119Sn"}, "method": {"name": "r²SCAN+rVV10", "program": "dft", "known_error": "In our tests its isomer shifts missed 27 measured ones by 0.12 mm/s on average, and its splittings were typically a quarter off, and too large for tin(II)."}, "notes": ["The parameters are for atoms at rest. Velocities are for the γ ray of 23.87 keV. The splitting has the sign of eQVzz, for the excited level's tabulated quadrupole moment Q of −132 mb (Stone, IAEA, INDC(NDS)-0833, 2021). A site's number counts its element's sites in the structure's order.", "The isomer shift is against CaSnO₃ or SnO₂, from the density at the nucleus by a straight line that is fitted to the measured shifts of 27 sites. How well it ranks similar crystals hasn't been tested.", "Spin–orbit coupling is left out, which can move the gradients at and beside Sn and Sb. In our tests it moved some heavy elements' by next to nothing, and Bi's in Bi₂Se₃ by over half.", "Where the asymmetry is near 1, the signs and Vzz's axis say little."], "values": {"sites": {"Sn1": {"isomer_shift_mm_per_s": 2.84, "quadrupole_splitting_mm_per_s": 0.91, "Vzz_1e21_V_per_m2": -9.56, "asymmetry": 0.96, "Vzz_axis": "along b (towards a neighbouring Sb)"}, "Sn2": {"isomer_shift_mm_per_s": 3.25, "quadrupole_splitting_mm_per_s": 1.05, "Vzz_1e21_V_per_m2": -12.4, "asymmetry": 0.43, "Vzz_axis": "towards a neighbouring Sb"}, "Sn3": {"isomer_shift_mm_per_s": 3.48, "quadrupole_splitting_mm_per_s": 0.53, "Vzz_1e21_V_per_m2": -6.4, "asymmetry": 0.15, "Vzz_axis": "along its bonds to Sb and Se"}}, "mean_isomer_shift_mm_per_s": 3.19}, "structure": {"cell": {"a": 8.787, "b": 5.915, "c": 12.928}, "sites": [["Sn", "4c", 0.0826, 0.25, 0.0897], ["Sn", "4c", 0.1049, 0.25, 0.7435], ["Sn", "4c", 0.1106, 0.25, 0.4193], ["Sb", "4c", 0.3624, 0.25, 0.5839], ["Se", "4c", 0.3724, 0.25, 0.2548], ["Se", "4c", 0.3889, 0.25, 0.9143]], "relaxed_in": "r²SCAN+rVV10", "starting_structure": "a calculated one from the Alexandria database"}, "ground_state": {"method": "r²SCAN+rVV10", "program": "dft", "energy_above_hull_meV_per_atom": 55, "magnetic_order": "none"}, "notes_on_the_results": {"notes": ["By Löwdin's projections, Sn1's valence shell holds 1.68 s and 2.13 p electrons, of which the p orbital along the axis of Vzz holds 0.78 electrons, and the two across it 0.67 each on average; Sn2's valence shell holds 1.78 s and 1.93 p electrons, of which the p orbital along the axis of Vzz holds 0.75 electrons, and the two across it 0.59 each on average; Sn3's valence shell holds 1.84 s and 1.84 p electrons, of which the p orbital along the axis of Vzz holds 0.67 electrons, and the two across it 0.59 each on average. These counts move charge from anions to cations, so they compare only between sites with like neighbours, and to about 0.03 electron. In our tests an imbalance of under 0.2 electron followed the gradient poorly. In a few test crystals an s electron was worth about +3.6 mm/s of shift, and a p electron −0.4."]}, "run_times": {"this_property": ["r²SCAN+rVV10 single point with electric field gradients, 2 runs (24 atoms): 55 s (140 k-points) and 71 s (288 k-points) on 16 vCPUs (Intel Xeon).", "r²SCAN+rVV10 single point (24 atoms, 140 k-points): 2.1 min on 16 vCPUs (Intel Xeon).", "Together these used 67 vCPU-minutes."]}}